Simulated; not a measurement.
{"property": "energy of a planar fault", "host": "Al", "host_structure": "fcc", "fault": "coherent twin boundary on (1 1 1)", "condition": "−2% of biaxial strain", "series": ["The coherent twin boundary on (1 1 1) in fcc Al, by biaxial strain"], "definition": "The energy is the excess over the perfect crystal, for each unit of the fault's area. The strain lies in the fault's plane, and the crystal is free along the normal.", "method": "r²SCAN, with plane waves and PAW, in a periodic cell of 14 atoms with no vacuum, and two boundaries in its 33 Å. The stacking defines the structure, so none was searched for. The atoms and the cell relaxed along the normal, keeping the threefold symmetry. The plane waves faded out smoothly about a cutoff of 300 eV, with Gaussian smearing of 0.2 eV, and energies are taken to zero width. It was relaxed on 22×22×2 k-points, and its energy is on 40×40×4. The DFT code's search for lower electronic states ran on each final structure, and included magnetic ones. PBEsol, RPBE and LDA repeated it as single points on r²SCAN's structures, at 300, 300 and 300 eV. The structures were scaled by 1.005 for PBEsol, 1.018 for RPBE and 0.997 for LDA, which brings the pure host to that functional's own volume. There is no spin–orbit coupling, and no vibration or temperature. Neighbours are listed out to 3.45 Å, or to 1.22 times the nearest one's distance if that is more.", "known_errors": "Against measured intrinsic faults in eight fcc metals, three of them from compilations, the median error was 7% (11 mJ/m²) in r²SCAN, 9% in PBEsol and 21% in RPBE. Other stackings weren't checked, nor any hcp metal but Co. Cells half as long again moved 14 faults' energies by 1.2 mJ/m² (0.5%) on average, and at most by 9 (2.5%). A metal's expansion is an estimate, corrected by the finer mesh's stress and a guessed stiffness, and can differ by 0.05 Å from its relaxed structure's. The effect of strain or of carriers hasn't been checked against measurements.", "fault_energy_mJ_per_m2": {"r2SCAN": 66.8, "PBEsol": 51.2, "RPBE": 48.2, "LDA": 53.7}, "agreement": "The methods agree on the sign. They span 18.6, or 34% of their mean size.", "at_the_fault_r2SCAN": {"energy_for_each_cell_of_the_plane_meV": 27.7, "area_of_that_cell_ang2": 6.64, "on_the_coarser_mesh_mJ_per_m2": 71.7, "expansion_along_the_normal_ang": 0.02, "layers_by_cubic_or_hexagonal_stacking": "ccchcccccchccc", "nearest_inequivalent_atoms": [{"element": "Al", "height_ang": -4.7, "stacking": "cubic", "neighbours_ang": "6 Al at 2.768, 3 Al at 2.831, 3 Al at 2.838", "bader_charge_e": 0.0}, {"element": "Al", "height_ang": -2.36, "stacking": "cubic", "neighbours_ang": "6 Al at 2.768, 3 Al at 2.831, 3 Al at 2.850", "bader_charge_e": 0.02}, {"element": "Al", "height_ang": 0.0, "stacking": "hexagonal", "neighbours_ang": "6 Al at 2.768, 6 Al at 2.850", "bader_charge_e": -0.03}]}, "perfect_crystal_r2SCAN": {"space_group": "Fm-3m (225)", "unstrained_cell_to_which_the_indices_refer": {"a_ang": 3.995, "b_ang": 3.995, "c_ang": 3.995, "alpha": 90.0, "beta": 90.0, "gamma": 90.0}, "bulk_modulus_at_fixed_shape_and_sites_GPa": 92, "stress_xx_yy_zz_GPa_tension_positive": [-3.9, -3.9, 0.0], "atoms": [{"element": "Al", "neighbours_ang": "6 Al at 2.768, 6 Al at 2.836", "bader_charge_e": 0.0}]}, "structure_r2SCAN": {"space_group": "P6_3/mmc (194)", "cell_ang": [[2.768, 0.0, 0.0], [1.384, 2.397, 0.0], [0.0, 0.0, 32.845]], "atoms_ang": ["Al 0.000 0.000 -0.025", "Al 2.768 1.598 2.320", "Al 1.384 0.799 4.657", "Al 0.000 0.000 7.016", "Al 1.384 0.799 9.375", "Al 2.768 1.598 11.713", "Al 0.000 0.000 14.057", "Al 1.384 0.799 16.398", "Al 2.768 1.598 18.742", "Al 0.000 0.000 21.079", "Al 1.384 0.799 23.439", "Al 0.000 0.000 25.798", "Al 2.768 1.598 28.135", "Al 1.384 0.799 30.480"]}, "run_times": ["r²SCAN relaxation of the perfect crystal, in the DFT code (1 atoms): 9 s on 8 vCPUs (AMD EPYC).", "r²SCAN relaxation of a fault, with single points of it and of the perfect crystal, in the DFT code (14 atoms): 55 s on 16 vCPUs (AMD EPYC).", "PBEsol search for the perfect crystal's volume, in the DFT code (1 atoms): 4 s on 8 vCPUs (AMD EPYC).", "PBEsol single points on r²SCAN's structures, in the DFT code (14 atoms): 29 s on 16 vCPUs (AMD EPYC).", "RPBE search for the perfect crystal's volume, in the DFT code (1 atoms): 5 s on 8 vCPUs (AMD EPYC).", "RPBE single points on r²SCAN's structures, in the DFT code (14 atoms): 30 s on 16 vCPUs (AMD EPYC).", "LDA search for the perfect crystal's volume, in the DFT code (1 atoms): 4 s on 8 vCPUs (AMD EPYC).", "LDA single points on r²SCAN's structures, in the DFT code (14 atoms): 28 s on 16 vCPUs (AMD EPYC)."]}